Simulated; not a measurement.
{"formula": "La4PdC", "space_group": "C2/c", "property": "relaxed structure and formation energy", "method": {"name": "r²SCAN", "program": "dft", "known_error": "On alloys and other crystals with few anions or none in our tests, it missed measured formation enthalpies by 0.05 eV per atom and volumes by 1.5% on average. Its competing phases and elements may have used any of our builds. Put on one zero, their energies agreed within 0.13 meV per atom in nine of ten, but about one magnetic run in fifty ended in another state."}, "notes": ["A learned potential took the relaxation's first steps, and DFT finished it. No distortion of lower symmetry was looked for, except any that an order of spins or orbitals brings, so the crystal may be unstable against one.", "The hull is built from a list of measured and predicted phases of these elements, in the same method. Most of those were relaxed by a learned potential and then loosely by DFT, which in a few left the potential's cell as it was.", "In our tests the cohesive energies of 22 transition metals missed by 0.4 eV per atom on average, and a compound carries its elements' errors in proportion.", "The states at the Fermi level are averaged over about 0.1 eV.", "A label such as La1 counts that element's sites, in the structure's order.", "Our list of phases has no other structure of this formula, so none was compared."], "caution": "Some of these results are doubtful; see the notes after them.", "structure": {"cell": {"a": 8.198, "b": 14.821, "c": 6.701, "beta": 121.54}, "sites": [["La", "8f", 0.1582, 0.1975, 0.1697], ["La", "8f", 0.2361, 0.0466, 0.7086], ["Pd", "4e", 0, 0.6101, 0.25], ["C", "4e", 0, 0.0648, 0.25]], "relaxed_in": "r²SCAN", "before_relaxation": {"source": "a calculated one from the Alexandria database", "space_group": "C2/c", "cell": {"a": 8.371, "b": 14.731, "c": 6.601, "beta": 122.46}, "sites": [["La", "8f", 0.1423, 0.1972, 0.1488], ["La", "8f", 0.2363, 0.0461, 0.7092], ["Pd", "4e", 0, 0.6168, 0.25], ["C", "4e", 0, 0.0674, 0.25]]}}, "values": {"formation_energy_eV_per_atom": -0.314, "energy_above_hull_meV_per_atom": 91, "cohesive_energy_eV_per_atom": 4.89, "band_gap_eV": 0.0, "states_at_fermi_level_per_eV_per_atom": 0.87, "unenhanced_sommerfeld_coefficient_mJ_per_K2_per_mol_of_atoms": 2.06, "density_g_per_cm3": 6.45, "volume_Å3_per_atom": 28.91, "magnetic_order": "ferromagnetic", "kind_of_order_is_decided_in_this_method": false, "net_moment_μB_per_formula_unit": 0.61, "dimensions_of_bonding": 3, "is_polar": false, "nearest_neighbours_Å": {"La–C": 2.56, "La–Pd": 2.87}, "neighbours": {"La1": "1 C at 2.56 Å, 2 Pd at 2.87 and 3.73 Å and 10 La at 3.29 to 4.16 Å", "La2": "2 C at 2.65 and 2.67 Å (93° apart), 2 Pd at 3.09 and 3.24 Å and 11 La at 3.62 to 4.27 Å", "Pd": "8 La (6 at 2.87 to 3.24 and 2 at 3.73 Å)", "C": "6 La (2 at 2.56, 2 at 2.65 and 2 at 2.67 Å) [CLa₆ octahedron, angles 80 to 103°]"}, "lowest_mixture_of_other_formulas": [{"formula": "La2C", "space_group": "R-3m", "share_of_atoms": 0.5, "formation_energy_eV_per_atom": -0.223, "structure_is_by_analogy": true}, {"formula": "La7Pd3", "space_group": "P6_3mc", "share_of_atoms": 0.417, "formation_energy_eV_per_atom": -0.534, "structure_is_from": "the Materials Project"}, {"formula": "LaPd", "space_group": "Cmcm", "share_of_atoms": 0.083, "formation_energy_eV_per_atom": -0.844, "structure_is_from": "the Materials Project"}], "energy_above_that_mixture_meV_per_atom": 91}, "notes_on_the_results": {"notes": ["A rougher run with slight opposed spins ended close enough in energy to parallel spins that those may not be the lowest, so the kind of order isn't decided.", "The formation energy is relative to double hcp La, fcc Pd (ferromagnetic in r²SCAN, unlike the real metal; the moments lower that metal by about 10 meV per Pd atom) and graphite.", "DFT often gives a metal weak moments that the real one lacks, so this one's may not be real."]}, "run_times": {"relaxation_and_ground_state": ["The learned potential PET-MAD, first guess at the structure, which DFT may not use (12 atoms): 15 s on 4 vCPUs (AMD EPYC).", "r²SCAN single point, 2 runs (12 atoms): 16 s (96 k-points, light settings) and 55 s (36 k-points, spin-polarised) on 4 vCPUs (AMD EPYC).", "r²SCAN single point, 9 runs (12 atoms): from 20 s (96 k-points, spin-polarised, light settings) to 62 s (288 k-points, spin-polarised) on 16 vCPUs, summing to 4.9 min.", "r²SCAN relaxation, 2 runs (12 atoms, 120 k-points, 7 steps): 22 s and 71 s (spin-polarised) on 16 vCPUs (AMD EPYC).", "r²SCAN single point with band energies (12 atoms, 288 k-points, bands at 186 k-points, spin-polarised): 99 s on 16 vCPUs (AMD EPYC).", "Together these used 2.2 vCPU-hours."]}}